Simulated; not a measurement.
{"formula": "KPCl6", "space_group": "F-43m", "property": "refractive index and optical absorption", "method": {"name": "r²SCAN+rVV10 by independent particles, moved to HSE06's gap, without excitons, local fields, phonons or spin–orbit coupling", "program": "dft", "known_error": "In our tests on 54 crystals with direct gaps over 1.2 eV, it missed the refractive index measured below the gap by 3% on average, while Abbe numbers were about a quarter too high, and absorption near the edge was often only half the measured."}, "notes": ["The onsets share the error of HSE06's gap. In our tests on 150 semiconductors to which it gave 1 to 4 eV, HSE06 missed the measured gap by 0.3 eV on average, and was up to about 1 eV too narrow in ionic ones.", "The remaining notes are on the crystal's structure and ground state.", "The gap of a halide in r²SCAN+rVV10 is typically 25 to 35% too narrow, by our tests."], "caution": "Some of these results are doubtful; see the notes after them.", "structure": {"cell": {"a": 9.45}, "sites": [["K", "4a", 0, 0, 0], ["P", "4c", 0.25, 0.25, 0.25], ["Cl", "24g", 0.0217, 0.25, 0.25]], "relaxed_in": "r²SCAN+rVV10", "starting_structure": "a calculated one, made by putting other elements into a structure from the Materials Project or the Crystallography Open Database and relaxing it with the learned potential PET-OMat"}, "values": {"refractive_index_at_long_wavelengths": 1.76, "electronic_permittivity": 3.08, "refractive_index_at_589_nm": 1.79, "abbe_number": null, "onset_of_direct_absorption_at_1_per_μm_eV": 3.39, "onset_above_band_gap_eV": 0.98, "onset_of_direct_absorption_at_10_per_μm_eV": 4.28, "direct_absorption_at_589_nm_per_μm": 0, "efficiency_of_an_ideal_solar_cell_0.5_μm_thick_by_direct_absorption_percent": 1.2}, "ground_state": {"method": "r²SCAN+rVV10", "program": "dft", "energy_above_hull_meV_per_atom": 29, "magnetic_order": "none"}, "notes_on_the_results": {"notes": ["Every transition is moved up by 0.97 eV, which makes the least direct gap 2.41 eV, as in HSE06. That is also its band gap.", "The transition across r²SCAN+rVV10's least direct gap, at Γ, is forbidden or nearly so: its Kane energy 2|p|²/m is under 0.01 eV. The first transition at that point whose mean Kane energy is 1 eV or more lies 0.96 eV higher.", "Direct absorption that is under 1 per μm, but can still matter in a thick piece, begins at the least direct gap of 2.41 eV.", "Up to 9 eV, the mean ε₂, smoothed by 0.1 eV, has peaks of 0.77 at 4.3 eV, 0.68 at 6.7 eV and 7.5 at 8.8 eV.", "The index rises by 0.0289 from 656 to 486 nm, for an Abbe number of 27.4, which doesn't count, since the crystal absorbs at or near those wavelengths.", "Sunlight (AM1.5G) offers 7.3 mA/cm² above the band gap of 2.41 eV, of which a film 500 nm thick on a mirror, with no reflection at its front, absorbs 0.7. With only the radiative loss of a perfect absorber with that gap, a film's efficiency would be 1.2%."]}, "run_times": {"this_property": ["HSE06 single point (8 atoms, 4×4×4 k-mesh): 7 s on 16 vCPUs (Intel Xeon).", "r²SCAN+rVV10 single point with independent-particle optics (8 atoms, 5×5×5 k-mesh, 67 bands, k·p interpolation between the k-points): 22 s on 4 vCPUs (Intel Xeon).", "r²SCAN+rVV10 single point with independent-particle optics (8 atoms, 5×5×5 k-mesh, 1 k-point for the optics, 13 empty bands): 14 s on 4 vCPUs (Intel Xeon).", "Together these used 4.3 vCPU-minutes."]}}